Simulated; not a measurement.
{"formula": "Ag2CrCl6", "space_group": "P-1", "property": "orbital make-up of the electronic states", "method": {"name": "r²SCAN+U+rVV10 (U = 1 eV on Cr), with Löwdin's projections of the states", "program": "our DFT code", "known_error": "In our tests on eleven compounds of Cr to Ni, VASP's U, which acts on other orbitals than our DFT code's, gave the d states 1 to 9 points more of the valence edge, in one made the lowest empty state another band's, and moved the d states' centre up by up to 0.4 eV and the anion's p down by up to 0.6 in the five where those were compared, while another choice of orbitals often changes a share by 10 to 60% of itself."}, "notes": ["Our DFT code projects the states on free atoms' orbitals, made orthogonal by Löwdin's method, and our own script averages over energy, so counts and shares are approximate.", "A shell's centre is the mean energy of the middle 80% of its filled states, over all its element's atoms, and its marks are the means around their 10% and 90% points. Its count includes its share of the bonds, so a formally empty shell has one too.", "Energies are from the Fermi level, and states are counted down to −12 eV, or −17 for Cr 3d and Cl 3p. A shell may have gaps between its marks, so its centre is a mean and needn't be a level. Weight in a distant band can pull a mark far out, and the centre too.", "The U lowers the filled states of the shell that it acts on and raises the empty ones, so these figures depend on its size.", "Densities of states are of both spins, and are converged to about 5%, except beside narrow peaks and in dips. Those at the Fermi level are averaged over about 0.1 eV, so beside a steep edge they take in its tail.", "The rest of the states lies in shells that aren't named, such as most elements' outer s, or in no orbital, as between the atoms. Most metals' empty p shells aren't projected on, so their neighbours' counts and shares take in part of that weight.", "The remaining notes are on the crystal's structure and ground state.", "r²SCAN+U+rVV10 can choose the wrong magnetic order, or give one to a crystal that really has none."], "caution": "The crystal's structure or ground state is in some doubt; see the notes after the results.", "values": {"filled_shells": {"Ag 4d": {"electrons_per_atom": 9.7, "centre_eV": -2.69, "lower_mark_eV": -4.3, "upper_mark_eV": -0.9}, "Cr 3d": {"electrons_per_atom": 4.5, "centre_eV": -2.96, "lower_mark_eV": -5.8, "upper_mark_eV": -1.4}, "Cl 3p": {"electrons_per_atom": 5.4, "centre_eV": -3.0, "lower_mark_eV": -4.7, "upper_mark_eV": -0.9}}, "states_at_the_fermi_level_per_eV_per_atom": 0.28, "mean_states_per_eV_per_atom_in_ranges_from_the_fermi_level": {"−1.5 to 0 eV": 0.67, "−0.3 to 0 eV": 0.45, "0 to 0.3 eV": 0.37, "0 to 1.5 eV": 0.074}, "shares_at_the_fermi_level_percent": {"Cl 3p": 58, "Ag 4d": 40, "Cr 3d": 1, "the rest": 1}, "states_at_the_fermi_level_per_eV_per_atom_of_its_element": {"Ag 4d": 0.5, "Cr 3d": 0.028, "Cl 3p": 0.24}}, "structure": {"cell": {"a": 6.349, "b": 6.376, "c": 6.72, "alpha": 117.79, "beta": 91.53, "gamma": 116.81}, "sites": [["Ag", "2i", 0.325, 0.6614, 0.9903], ["Cr", "1a", 0, 0, 0], ["Cl", "2i", 0.106, 0.8832, 0.2541], ["Cl", "2i", 0.2086, 0.8282, 0.7497], ["Cl", "2i", 0.3689, 0.4486, 0.2265]], "relaxed_in": "r²SCAN+U+rVV10 (U = 1 eV on Cr)", "starting_structure": "a calculated one, made by putting other elements into a structure from the Materials Project or the Crystallography Open Database and relaxing it with the learned potential PET-OMat"}, "ground_state": {"method": "r²SCAN+U+rVV10", "program": "our DFT code", "energy_above_hull_meV_per_atom": 34, "magnetic_order": "antiferromagnetic", "kind_of_order_is_decided_in_this_method": false}, "notes_on_the_results": {"notes": ["Within 1.5 eV of the Fermi level the density of states, per eV and atom and averaged over about 0.1 eV, is highest (1.06) at −0.55 eV. It stays above half of that from −0.97 to −0.18 eV. Within 1.5 eV of the Fermi level it is lowest (0.000) at +1.00 eV.", "The remaining notes are on the crystal's structure and ground state.", "The crystal's relaxation began in space group R-3 with 9 atoms in the primitive cell, and didn't keep that symmetry.", "The magnetic order is undecided, since the lowest states are too close to rank with confidence.", "Against the structure on which the magnetic orders were first compared, the lowest one's relaxation strains the crystal by up to 4.2% and shifts atoms by up to 0.11 Å.", "The electrons with a U may settle in several states, and this is the lowest that a search found in this cell.", "The crystal comes out as a metal with its U, which suits insulators: a U favours moments, and an order of charges or orbitals that would open a gap can be missed."]}, "run_times": {"this_property": ["Our DFT code, r²SCAN+U+rVV10 single point with density of states (18 atoms, 144 k-points, 924-point k-mesh for the density of states, spin-polarised): 4.5 min on 16 vCPUs (Intel Xeon)."]}}